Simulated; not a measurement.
{"property": "capture of carriers at a defect's level", "host": "monoclinic HfO₂", "formula": "HfO2", "space_group": "P2_1/c", "defect": "an interstitial H next to an interstitial H", "symbol": "H_i–H_i", "level": "(+1/0)", "method": "Every value is calculated by DFT, and not measured, in our plane-wave PAW DFT code. Each is under its method's name: the screened hybrid HSE06; DD-r²SCAN, which is r²SCAN with a share of 1/ε∞ = 0.22 of unscreened exact exchange; the middle-range hybrid HISS; or plain r²SCAN, whose gap is too narrow. The cell has 144 sites, on r²SCAN's lattice, with one mean-value k-point and smooth cutoffs centred on 510 eV (HSE06 and HISS) and 540 eV (DD-r²SCAN and r²SCAN). Each charge's start came from a search of many sites, shapes and spins in r²SCAN and HSE06, on an earlier build. HSE06 relaxed those starts. To find two states that a downhill path joins, one charge's structure is then given the other charge and relaxed. Each method relaxed both states at those spins, and followed each along the line through the minima, with closed shells kept unpolarised. Lower electronic states were searched for at both minima's structures, and not at the other points. The points take a looser SCF tolerance than the default, which moved a test's energy by under 0.2 meV. Where the carrier leaves its orbital on the defect, the difference of the two curves is extended as a straight line. Levels have Kumagai and Oba's correction (Phys. Rev. B 89, 195205), and count from that method's own band edges. The ions beyond the cell are added, as a second vibration that a point charge displaces, to the relaxation energies, Huang–Rhys factors, light, barriers and cross-sections. Cross-sections follow Alkauskas, Yan and Van de Walle (Phys. Rev. B 90, 075202), on each method's anharmonic curves. All take HSE06's electron–phonon coupling with the bands within 26 meV of the edge, uncorrected for the cell's charge, and a point charge's Sommerfeld factor at HSE06's harmonic mean mass. That analysis is by our own code. There is no spin–orbit coupling, dispersion term, vibrational entropy or narrowing of the gap by vibrations.", "lab_check": {"result": "This kind missed most of the marks that were set before it was compared with measurements. Only its levels passed. The figures are HSE06's, mostly for Si, Ge and GaN, and no gate oxide or silicon nitride was checked.", "levels": "Passed in HSE06 and DD-r²SCAN, and missed in the other two. 55 of 57 were found, and missed by 0.13 eV on average (10% of the gap), and by up to 0.67. DD-r²SCAN's missed by 0.13, HISS's by 0.18 and r²SCAN's by 0.28. Differences within a host missed by 0.14 eV, which is 90% of their mean size, though those over 0.2 eV had the right sign in 93% of pairs. The only three in oxides (Ga₂O₃ and ZnO) were all about 0.4 eV too shallow (34 to 71% of their depth). HSE06's gaps of GaN and AlN are 8% too narrow, and the other hybrids' 5 to 16% too wide. Oxides' gaps may be further off.", "relaxation_energies": "Missed. 20 were too large by 0.17 eV on average (53% of the measured mean), as an offset and not a factor, and the other hybrids' were larger still. In GaN about 0.07 eV of that comes from how the measured ones are defined. Changes within a host were good to 28%, and those over 0.1 eV had the right sign in 96% of pairs. Ten phonon energies were 37% too low, largely as they leave out the ions beyond the cell.", "light": "Missed. All 16 energies were too low, by 0.45 eV on average (17%; DD-r²SCAN's missed by 12% and HISS's by 11%) and by up to 1.3 in ZnO, though changes over 0.2 eV within a host all had the right sign. Ten widths in GaN were within 11% on average, but their order was unreliable.", "cross_sections": "Missed badly. 30 of 44 got a value. The 16 that release under three times their relaxation energy were off by a median factor of 10, and by up to 10⁵. The other 14 were off by a median factor of about 6,000, and by up to 10¹⁰ or more, nearly all too low, as were all 7 at attractive centres.", "barriers": "Missed. The cross-sections' own had a value for only 11, which missed by 0.02 eV on average, or as much as their size. Of the 16 classical barriers on the curves, 8 were under 0.1 eV, and the rest were 0.12 to 2.3 eV. So a high barrier or a small cross-section here doesn't show that the real capture is slow."}, "known_error": "A random sample, of 69 levels of 25 defects, was repeated in HSE06 in a cell about twice as large, at one k-point. In gaps over 2 eV the levels moved by 0.3% of the gap on average, the relaxation energies by 1.5% of their mean and the barriers by 5% of theirs. In narrower gaps those were 1.3%, 7% and 27%, the last mostly in a few cases. Cross-sections typically moved under twofold, but at worst by over 10⁵ (in Ge). By the later, fuller set of those repeats, about one in nine distances between the minima, and one in seven Huang–Rhys factors, moved by 10% or more. Searching 26 crossings in all coordinates changed their barriers by about 20% of their mean, and lowered 5 by over 0.1 eV. In a small cell, VASP's HSE06 repeated 172 sums of the two relaxation energies to 0.3% of their mean in the wider gaps, and to 0.5% in the narrower. In one more it ended in another electronic state, and was 55% higher. A barrier that rests on an extended curve is rough. Searching 61 defects again, with three times the random moves, found a lower state at 7 of their 183 stable charges (4%).", "definitions": "Q is the mass-weighted distance along the straight line from the higher charge's minimum (x = 0) to the lower's (x = 1). A charge's relaxation energy is its energy at the other's structure above its own minimum. Its phonon energy is from the cell's curvature along Q about that minimum, and its Huang–Rhys factor counts the phonons in its relaxation. A barrier on the curves is the least classical energy at which the two states meet, with the carrier at its band's edge. Tunnelling or a crossing off the line can make a real activation energy far lower, and a repulsive centre's field adds to it. Marcus's is (released − λ)²/4λ, for the mean relaxation energy λ, where the two are within twofold. A capture is inverted if it releases more than the final charge's relaxation energy. Light's energies are vertical ones, between the level and that band's edge. They're given where they lie in the gap and both charges keep the carrier on the defect, and don't show that it glows. A width is at half height, for a Gaussian. It takes one vibration along the line for all those in the cell, and so is narrower than they would give wherever soft and stiff ones both take part. A cross-section is for direct capture by many phonons alone, into one final structure, and is the coefficient over √(3kT/m), with the density-of-states mass. It leaves out capture through excited or hydrogen-like states, other vibrations, Auger capture and light, so a real one can be far larger. The carrier is taken to be in its band, though many oxides trap holes by themselves. A host's atom between the sites, with an empty site beside it, has sometimes just swung aside by about 1 Å, with its bonds whole. A small v is a vacancy.", "notes_with_values_in_HSE06_unless_they_name_another_method": ["In this host HSE06 traps a hole with no defect, about 0.11 eV from its band's edge. So a defect binds one only by as much as its level is deeper than that.", "Some of these results are doubtful; see the notes after them."], "band_gap_eV": {"HSE06": 5.72, "DD-r²SCAN": 6.58, "HISS": 6.58, "r²SCAN": 4.59}, "level_above_valence_band_eV": {"HSE06": 5.45, "DD-r²SCAN": 6.01, "HISS": 6.24}, "distance_between_the_minima_u½Å": {"HSE06": 2.14, "DD-r²SCAN": 2.25, "HISS": 2.36}, "longest_move_of_an_atom_Å": {"HSE06": 0.12, "DD-r²SCAN": 0.12, "HISS": 0.13}, "part_of_each_relaxation_energy_from_ions_beyond_the_cell_eV": 0.28, "states": [{"charge": 1, "net_spin_μB": 1, "structure_in_HSE06": "One H lies between the sites, with 1 O at 0.98 Å. One H lies between the sites, with 1 O at 0.97 Å. Those two atoms are 2.53 Å apart.", "relaxation_energy_eV": {"HSE06": 0.75, "DD-r²SCAN": 0.82, "HISS": 0.88}, "phonon_energy_meV": {"HSE06": 27, "DD-r²SCAN": 28, "HISS": 28}, "Huang_Rhys_factor": {"HSE06": 21.0, "DD-r²SCAN": 22.0, "HISS": 24.0}}, {"charge": 0, "net_spin_μB": 0, "structure_in_HSE06": "One H lies between the sites, with 1 O at 0.98 Å. One H lies between the sites, with 1 O at 0.97 Å. Those two atoms are 2.49 Å apart.", "relaxation_energy_eV": {"HSE06": 0.51, "DD-r²SCAN": 0.59, "HISS": 0.62}, "phonon_energy_meV": {"HSE06": 26, "DD-r²SCAN": 27, "HISS": 27}, "Huang_Rhys_factor": {"HSE06": 12.0, "DD-r²SCAN": 15.0, "HISS": 16.0}}], "electron_capture": {"reaction": "H_i–H_i(+1) + e⁻ → H_i–H_i(0)", "centre": "attractive", "energy_released_eV": {"HSE06": 0.27, "DD-r²SCAN": 0.57, "HISS": 0.34}, "barrier_on_the_curves_eV": {"HSE06": 0.04, "DD-r²SCAN": 0.0, "HISS": 0.05}, "Marcus's_barrier_eV": {"HSE06": 0.05, "DD-r²SCAN": 0.01, "HISS": 0.06}, "absorbed_light_that_frees_the_carrier_eV": {"HSE06": 1.02, "DD-r²SCAN": 1.39, "HISS": 1.21}, "doubts_on_the_cross_section": "A value over 2.7e-14 cm² passes what s-wave scattering allows at 300 K, so it only shows that the capture is very fast.", "direct_multiphonon_cross_section_at_300_K_cm²": {"HSE06": 4.4e-13, "DD-r²SCAN": 1.5e-12, "HISS": 3.7e-13}, "its_range_among_the_hybrids_in_decades": 0.6, "in_HSE06": {"coupling_eV_per_u½Å": 0.085, "coupling_taken_at": "H_i–H_i(0)", "Sommerfeld_factor_at_300_K": 10.0, "coefficient_at_300_K_cm³_per_s": 4.1e-06, "cross_section_cm²": {"150 K": 8.6e-13, "450 K": 3.1e-13}, "its_activation_energy_near_300_K_eV": -0.02}}, "hole_capture": {"reaction": "H_i–H_i(0) + h⁺ → H_i–H_i(+1)", "centre": "neutral", "energy_released_eV": {"HSE06": 5.45, "DD-r²SCAN": 6.01, "HISS": 6.24}, "barrier_on_the_curves_eV": {"HSE06": "over 2.5", "DD-r²SCAN": "over 2.5", "HISS": "over 2.5"}, "Marcus's_barrier_eV": {"HSE06": "over 2.5", "DD-r²SCAN": "over 2.5", "HISS": "over 2.5"}, "emitted_light_eV": {"HSE06": 4.7, "DD-r²SCAN": 5.19, "HISS": 5.36}, "its_width_at_0_K_eV": {"HSE06": 0.48, "DD-r²SCAN": 0.49, "HISS": 0.5}, "doubts_on_the_cross_section": "In HSE06 the capture releases over three times its relaxation energy, where one vibration gives far too little, and other routes usually take over.", "direct_multiphonon_cross_section_at_300_K_cm²": {"HSE06": "under 1e-24", "DD-r²SCAN": "under 1e-24", "HISS": "under 1e-24"}, "in_HSE06": {"coupling_eV_per_u½Å": 0.0051, "coupling_taken_at": "H_i–H_i(+1)", "Sommerfeld_factor_at_300_K": 1.0}}, "agreement_between_methods": {"the_level_lies": {"in the gap's upper half": "HSE06, DD-r²SCAN and HISS"}, "the_lower_barrier_on_the_curves_is": {"the electron's": "HSE06, DD-r²SCAN and HISS"}, "the_electron's_capture_is": {"not inverted": "HSE06, DD-r²SCAN and HISS"}, "the_hole's_capture_is": {"inverted": "HSE06, DD-r²SCAN and HISS"}, "range_of_λ_among_the_hybrids_as_percent_of_its_mean": 17}, "atoms_in_HSE06": {"orbital_that_takes_the_carrier": "By Löwdin's projections at x = 0.5 and one k-point, which can make like atoms differ, it has 29% on Hf1 (mostly d), 19% on Hf6 (mostly d) and 13% on Hf5 (mostly d), and 16% on the half of the atoms that is furthest from the defect.", "bonds_and_near_distances_that_change_most_Å_from_+1_to_0": ["Hf1–O7 2.206 → 2.289", "Hf7–O9 2.119 → 2.051", "Hf5–O11 2.151 → 2.218", "Hf6–O10 2.163 → 2.209", "Hf6–O12 2.078 → 2.121", "Hf5–O13 2.228 → 2.271"], "columns": "atom | place at x = 0, in Å from the defect's middle | move to x = 1, in Å | moments at x = 0 and 1, in μB | Bader charges likewise", "nearest_atoms": ["H1 | -0.48 0.05 -1.17 | 0.04 0.01 0.02 | 0.01 0.00 | 0.60 0.60", "H2 | 0.48 -0.05 1.17 | -0.01 0.02 0.00 | 0.00 0.00 | 0.60 0.60", "O1 | 0.09 0.69 1.67 | -0.01 0.00 0.02 | 0.00 0.00 | -1.33 -1.33", "O2 | -0.14 -0.71 -1.67 | 0.00 0.00 -0.01 | 0.01 0.00 | -1.34 -1.34", "O3 | 0.41 1.64 -0.76 | -0.06 -0.05 0.04 | 0.03 0.00 | -1.38 -1.38", "O4 | -0.52 -1.71 0.80 | 0.00 0.00 0.00 | 0.00 0.00 | -1.38 -1.38", "O5 | 1.83 -1.34 2.49 | -0.01 0.00 0.00 | 0.00 0.00 | -1.41 -1.42", "O6 | -1.89 1.30 -2.50 | -0.01 0.00 0.00 | 0.00 0.00 | -1.41 -1.42", "Hf1 | 1.83 0.33 -1.59 | 0.01 0.06 -0.05 | 0.33 0.00 | 2.50 2.26", "Hf2 | -1.86 -0.30 1.54 | 0.00 0.00 0.00 | 0.00 0.00 | 2.75 2.75", "O7 | 2.30 -1.23 -0.11 | 0.01 0.00 0.01 | 0.01 0.00 | -1.42 -1.42", "O8 | -2.35 1.19 0.11 | -0.02 0.00 0.01 | 0.00 0.00 | -1.41 -1.41", "Hf3 | 0.79 0.15 3.75 | 0.00 0.00 0.00 | 0.00 0.00 | 2.77 2.77", "Hf4 | 1.27 2.44 1.04 | 0.00 0.00 -0.02 | 0.01 0.00 | 2.78 2.77", "O9 | 3.42 1.31 -2.62 | 0.12 -0.02 -0.03 | 0.05 0.00 | -1.44 -1.44", "Hf5 | 2.09 2.37 -4.14 | 0.01 0.00 0.08 | 0.08 0.00 | 2.73 2.59", "Hf6 | 3.84 2.78 -1.13 | -0.06 -0.02 -0.03 | 0.18 0.00 | 2.66 2.52", "O10 | 4.60 3.45 0.78 | -0.01 0.00 0.00 | 0.00 0.00 | -1.36 -1.36", "Hf7 | 4.31 -0.25 -3.75 | 0.00 -0.01 -0.01 | 0.04 0.00 | 2.76 2.73", "O11 | 1.33 1.70 -6.04 | -0.01 -0.01 0.02 | 0.00 0.00 | -1.36 -1.36", "O12 | 5.59 1.70 -0.83 | -0.01 -0.01 0.00 | 0.00 0.00 | -1.36 -1.36", "O13 | 3.17 3.90 -5.35 | 0.01 0.01 0.01 | 0.00 0.00 | -1.41 -1.41"]}, "curves_in_HSE06": {"columns": "x | Q in u½Å | the cell's energy in eV above its own minimum, of H_i–H_i(+1) | of H_i–H_i(0). Brackets mark a point that the curve leaves out, as one charge's electrons are changing their state there or before it, and a dash one that wasn't obtained.", "points": ["-2.92 | -6.24 | (2.602) | –", "-2.62 | -5.60 | (1.935) | –", "-1.48 | -3.16 | (0.422) | (0.621)", "-0.57 | -1.21 | 0.104 | (0.348)", "0.00 | 0.00 | 0.000 | 0.227", "0.25 | 0.53 | 0.026 | 0.150", "0.50 | 1.07 | 0.109 | 0.076", "0.75 | 1.60 | 0.255 | 0.021", "1.00 | 2.14 | 0.467 | 0.000", "1.66 | 3.55 | 1.366 | 0.184", "2.17 | 4.63 | 2.415 | 0.623", "2.71 | 5.78 | 3.874 | 1.414", "3.26 | 6.97 | 5.762 | 2.611"]}, "host_crystal": {"primitive_cell_Å": ["5.1136 0.0000 -0.0068", "0.0000 5.1816 0.0000", "-0.8647 0.0000 5.2237"], "supercell_matrix": [[-1, 2, -1], [1, 2, 1], [2, -1, -1]], "nearest_image_Å": 12.4, "means_over_directions_in_r²SCAN": {"optical_permittivity": 4.55, "static_permittivity": 17.6, "mean_longitudinal_optical_phonon_meV": 83}, "masses_of_one_band_and_valley_in_HSE06": {"electron": {"density_of_states": 1.6, "harmonic_mean": 1.3}, "hole": {"density_of_states": 3.1, "harmonic_mean": 2.7}}}, "notes_on_the_results": {"notes_with_values_in_HSE06_unless_they_name_another_method": ["H_i–H_i(+1) is never the lowest charge (a negative U), by at least 1.85 eV: +2 and 0 are equal at 3.47 eV from the valence band's edge.", "This H_i–H_i(0) lies 3.84 eV above the lowest that was found at that charge, and so is metastable. The level between the two charges' lowest states is at 1.62 eV from the valence band's edge.", "At the other charge's structure H_i–H_i(0) has a lower electronic state than the one whose values are given: by 0.06 eV in HSE06 (net spin 0 μB), 0.08 eV in DD-r²SCAN (net spin 0 μB) and 0.08 eV in HISS (net spin 0 μB).", "In r²SCAN a carrier spread over the cell on relaxing, so there are no values."]}, "run_times": ["HSE06 relaxation and search for lower electronic states in our DFT code, 4 runs (146 atoms): 28 to 62 s each on one H200.", "HSE06 in our DFT code: both charges' relaxations, the points of both curves, and the searches for lower electronic states (146 atoms): 252 s on one H200.", "HSE06 relaxation of the perfect supercell, and band edges in the primitive cell, in our DFT code (144 atoms): 19 s on one H200.", "HSE06 electron–phonon couplings with the band edges in our DFT code (146 atoms): 155 s on one H200.", "DD-r²SCAN in our DFT code: both charges' relaxations, the points of both curves, and the searches for lower electronic states (146 atoms): 287 s on one H200.", "DD-r²SCAN relaxation of the perfect supercell, and band edges in the primitive cell, in our DFT code (144 atoms): 17 s on one H200.", "HISS in our DFT code: both charges' relaxations, the points of both curves, and the searches for lower electronic states (146 atoms): 293 s on one H200.", "HISS relaxation of the perfect supercell, and band edges in the primitive cell, in our DFT code (144 atoms): 49 s on one H200.", "r²SCAN in our DFT code: both charges' relaxations, the points of both curves, and the searches for lower electronic states (146 atoms): 1,195 s on 32 vCPUs (Intel Xeon).", "r²SCAN relaxation of the perfect supercell, and band edges in the primitive cell, in our DFT code (144 atoms): 20 s on 32 vCPUs (AMD EPYC)."]}